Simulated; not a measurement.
{"property": "core-level binding energies and their shifts (XPS)", "surface": "Mo(110), with half a layer of O in threefold hollows (2×1)", "species": "N (nitrogen atom), adsorbed whole. It is bonded to 4 Mo of the surface.", "structure_from": "r²SCAN+rVV10 in our DFT code relaxed it, after a search with a learned potential. It's the lowest structure found in which the adsorbate stays whole, and its reactions, which may lead lower, weren't searched for. In that functional it lies at -5.98 eV from the clean slab and the free adsorbate.", "series": ["Core levels after adsorption of single atoms on Mo(110), with half a layer of O in threefold hollows (2×1), changing the element", "Core levels after adsorption of NHx on Mo(110), with half a layer of O in threefold hollows (2×1), changing the number of H", "Core levels after adsorption of N on metals with adsorbed O, changing the metal, with its usual cover of O", "Core levels after adsorption of N on the metals, nitrides and oxides that meet in selective deposition, changing the surface"], "slab": "The slab was cut from the bulk crystal, with 4 atomic layers. The lowest 2 are held at the bulk's places. Here its cell has 64 Mo, 8 O and N in all, on 1.12 nm², which makes 0.89 of the added species per nm². The pattern of O is borrowed from W(110).", "definition": "A binding energy is the energy that takes one electron out of that atom's core shell, with the other electrons relaxed and the nuclei held, as in the main line of an X-ray photoelectron spectrum (XPS). It counts from the Fermi level. For a shift from a gas, the clean face's work function is added. A shift is this line less the other, so that a positive one is a higher binding energy. Its initial-state part is the change in the depth of the shell's Kohn–Sham level without a hole, and its final-state part is the rest, which is negative where the hole is better screened. Satellites, multiplets and vibrations are left out.", "method": "Plane-wave PAW DFT in VASP 6.6.1, in r²SCAN, RPBE and PBEsol, all on that one structure, with a cutoff of 450 eV, real-space projectors, Gaussian smearing of 0.15 eV, a Γ-centred 3×3 mesh, and the Coulomb kernel cut off across the vacuum. The PAW files are Mo_sv, O and N_GW. Each energy is the difference of two self-consistent total energies, with and without the hole (ΔSCF). The hole is spherical and has no spin, and the rest of the core is frozen. The runs have no spin. The electron goes to the Fermi level. Our own classical correction, for a charge and its mirror image with the calculated dipole, takes out the repulsion of the hole's periodic images. Charges are Bader's, from critic2, and count the hole's own. They're only a rough guide to a shift, since a hole makes its atom's basin swell, and the border between two atoms of one element moves easily. So a species' gain of Bader electrons overstates what the hole draws from the slab, most of all where its atom is bonded to the surface. A bond here is a distance within about 0.4 Å of the sum of two covalent radii.", "scale": "The calculation gives only differences, so each functional is made to match one measured line of each element, which no shift depends on: N 1s at 405.52 eV in NH3 gas (as given by Jana and Herbert, 2023); Mo 3d5/2 at 227.9 eV from the Fermi level in molybdenum (as given by the X-Ray Data Booklet).", "known_errors": "Our lab check was on faces of metals, clean and with atoms or small molecules. r²SCAN missed 19 measured shifts of the substrate's own top atoms by 0.07 eV on average, or 20% of their mean size (RPBE by 0.06 eV and PBEsol by 0.06 eV), and by 0.1 at most, and had the right sign in 15 of the 15 of 0.2 eV or more. It missed 34 binding energies by 0.20 eV on average, or 0.05% (RPBE by 0.26 eV and PBEsol by 0.27 eV), and by 0.7 at most. In a change of those from one species or surface to another it missed by 0.29 eV, or 23% of the changes' mean size. That met our own marks. On the molecules by which we chose the PAW files, r²SCAN's shifts differed on average from those of all-electron PySCF, whose whole core relaxes, by 0.04 eV for N (1%; 8 molecules; 0.02 eV in the final-state part alone) and 0.17 eV for Mo (3%; 4 molecules; 0.04 eV in the final-state part alone). In tests on Al, Cu or Ru, a line moved by 0.02 eV on average and 0.07 at most with the holes twice as far apart, at the same coverage (6 holes, in PBEsol); by 0.01 eV on average and 0.02 at most with a finer k-mesh (6 holes, in PBEsol); by 0.04 eV on average and 0.14 at most with a cutoff of 600 eV and exact projectors (6 holes, in r²SCAN). At the top of a tall species the holes' distance moved one by 0.11 eV. No thicker slab of a metal was tested. No shift of a surface species from a free molecule was checked against measurements, and such a one also has the error of the face's vacuum level. The lines are for this coverage, and include the field of the species in the other cells. In three PBEsol tests outside metals, a quarter of the coverage moved a line by 0.14 to 0.37 eV, or 14 to 27% of the species' change to the vacuum level. A line also depends on its structure: bonds 0.02 Å shorter moved one molecule's Hf 4f by 0.22 eV.", "substrate": {"about": "Its own lines are of a hole in a supercell of 64 atoms of the bulk crystal, at the slab's calculated lattice. The scales' crystals have lattices of their own, so even a pure metal's line can differ a little from the one that sets its scale.", "binding_energy_eV": {"Mo 3d5/2": {"r²SCAN": 227.9, "RPBE": 227.9, "PBEsol": 227.9}}, "clean_face's_work_function_eV": {"r²SCAN": 5.09, "RPBE": 4.9, "PBEsol": 5.16}, "work_function_with_the_species_in_r²SCAN_eV": 5.18}, "lines": [{"line": "N 1s", "atom": "N1", "which_is": "N, bonded to 4 Mo of the surface", "atoms_like_it_with_itself": 1, "bond_lengths_ang": {"surface Mo": [1.95, 2.02, 2.05, 2.16]}, "height_over_the_clean_face's_outermost_heavy_atom_ang": -0.4, "binding_energy_eV": {"r²SCAN": 396.9, "RPBE": 397.01, "PBEsol": 397.23}, "shifts": [{"from": "free NH3's N bonded to 3 H", "eV": {"r²SCAN": -3.53, "RPBE": -3.61, "PBEsol": -3.13}, "initial-state_part_in_r²SCAN_eV": 2.1, "final-state_part_in_r²SCAN_eV": -5.63}], "in_r²SCAN": {"bader_charge_without_and_with_the_hole_e": [-1.31, -1.21], "species'_gain_of_bader_electrons_with_the_hole": 0.9, "correction_for_the_hole's_images_already_included_eV": 0.0}}, {"line": "Mo 3d5/2", "atom": "Mo2", "which_is": "surface Mo bonded to 2 O and 9 Mo, and to N of the species", "atoms_like_it_with_itself": 1, "bond_lengths_ang": {"O": [1.99, 2.07], "Mo": "2.63 to 3.17", "species N": [2.02]}, "height_over_the_clean_face's_outermost_heavy_atom_ang": -1.1, "binding_energy_eV": {"r²SCAN": 228.32, "RPBE": 228.27, "PBEsol": 228.25}, "shifts": [{"from": "the substrate's own line", "eV": {"r²SCAN": 0.42, "RPBE": 0.37, "PBEsol": 0.36}, "initial-state_part_in_r²SCAN_eV": 0.49, "final-state_part_in_r²SCAN_eV": -0.07}], "in_r²SCAN": {"bader_charge_without_and_with_the_hole_e": [0.92, 0.46], "correction_for_the_hole's_images_already_included_eV": 0.0}}, {"line": "Mo 3d5/2", "atom": "Mo3", "which_is": "surface Mo bonded to 2 O and 10 Mo, and to N of the species", "atoms_like_it_with_itself": 1, "bond_lengths_ang": {"O": [1.98, 2.11], "Mo": "2.68 to 3.42", "species N": [2.05]}, "height_over_the_clean_face's_outermost_heavy_atom_ang": -0.9, "binding_energy_eV": {"r²SCAN": 228.58, "RPBE": 228.51, "PBEsol": 228.5}, "shifts": [{"from": "the substrate's own line", "eV": {"r²SCAN": 0.68, "RPBE": 0.61, "PBEsol": 0.61}, "initial-state_part_in_r²SCAN_eV": 0.79, "final-state_part_in_r²SCAN_eV": -0.11}], "in_r²SCAN": {"bader_charge_without_and_with_the_hole_e": [0.96, 0.54], "correction_for_the_hole's_images_already_included_eV": 0.0}}, {"line": "Mo 3d5/2", "atom": "Mo4", "which_is": "surface Mo bonded to O and 10 Mo, and to N of the species", "atoms_like_it_with_itself": 1, "bond_lengths_ang": {"O": [2.07], "Mo": "2.66 to 3.25", "species N": [2.16]}, "height_over_the_clean_face's_outermost_heavy_atom_ang": -1.2, "binding_energy_eV": {"r²SCAN": 228.15, "RPBE": 228.11, "PBEsol": 228.11}, "shifts": [{"from": "the substrate's own line", "eV": {"r²SCAN": 0.26, "RPBE": 0.21, "PBEsol": 0.21}, "initial-state_part_in_r²SCAN_eV": 0.42, "final-state_part_in_r²SCAN_eV": -0.16}], "in_r²SCAN": {"bader_charge_without_and_with_the_hole_e": [0.64, 0.2], "correction_for_the_hole's_images_already_included_eV": 0.0}}, {"line": "Mo 3d5/2", "atom": "Mo5", "which_is": "surface Mo bonded to O and 9 Mo, and to N of the species", "atoms_like_it_with_itself": 1, "bond_lengths_ang": {"O": [1.98], "Mo": "2.54 to 3.22", "species N": [1.95]}, "height_over_the_clean_face's_outermost_heavy_atom_ang": -1.1, "binding_energy_eV": {"r²SCAN": 228.03, "RPBE": 227.99, "PBEsol": 227.97}, "shifts": [{"from": "the substrate's own line", "eV": {"r²SCAN": 0.14, "RPBE": 0.09, "PBEsol": 0.07}, "initial-state_part_in_r²SCAN_eV": 0.2, "final-state_part_in_r²SCAN_eV": -0.06}], "in_r²SCAN": {"bader_charge_without_and_with_the_hole_e": [0.75, 0.3], "correction_for_the_hole's_images_already_included_eV": 0.0}}], "agreement_of_the_functionals": {"shifts_whose_sign_they_agree_on": 4, "shifts_whose_sign_they_disagree_on": 0, "other_shifts_within_0.1_eV_of_zero_in_one_or_more": 1, "their_mean_span": "0.14 eV, or 14% of the shifts' mean size"}, "clean_face's_top_atoms'_binding_energies_in_r²SCAN_eV": ["Mo bonded to 2 O and 10 Mo, 1.1 Å deep: 228.29", "Mo bonded to O and 10 Mo, 1.2 Å deep: 228.05", "Mo bonded to 14 Mo, 3.4 Å deep: 228.01"], "structure": {"about": "In Å, with z along the outward normal. The atoms with lines are numbered, and the rest of the species and the slab's nearest atoms follow.", "cell_ang": [[10.891, 0.0, 0.0], [-3.63, 10.268, 0.0], [0.0, 0.0, 18.0]], "atoms": ["N1 0.00 0.00 0.00", "Mo2 -1.08 -1.59 -0.63", "Mo3 -1.67 1.07 -0.50", "Mo4 1.58 -1.28 -0.75", "Mo5 0.96 1.56 -0.68", "O -3.15 2.04 0.38", "O 2.37 2.25 0.51", "O -1.50 -3.18 0.49", "O -2.49 -0.59 0.51", "O 3.06 -0.41 0.40", "Mo -0.10 3.87 -0.73", "Mo 1.81 2.54 -2.92", "Mo -1.86 -2.65 -2.91", "Mo -0.02 -4.02 -0.66", "Mo 0.84 -2.62 -2.93", "Mo 2.57 -3.77 -0.72", "Mo 2.68 -0.04 -2.88", "Mo 3.67 1.21 -0.69", "Mo -3.82 -1.30 -0.74", "Mo -2.74 -0.08 -2.86", "Mo -2.69 3.71 -0.70", "Mo -0.94 2.49 -2.91", "Mo 4.46 -1.37 -0.69", "Mo 2.76 3.84 -0.69", "Mo -0.05 -0.04 -2.94", "Mo -2.90 -3.89 -0.77", "Mo -4.64 1.28 -0.78", "O 3.98 -2.98 0.46", "Mo 3.57 -2.61 -2.89"]}, "run_times": ["the ground state of a slab in VASP, in PBEsol and then RPBE and then r²SCAN (73 atoms): 2,430 s on 16 vCPUs (AMD EPYC).", "a core hole of a slab in VASP, in PBEsol and then RPBE and then r²SCAN, 5 runs (73 atoms): 1,766 to 3,364 s each on 16 vCPUs (AMD EPYC)."]}